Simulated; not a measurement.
{"formula": "BaZnSbF", "space_group": "P4/nmm", "property": "phonon-limited electrical resistivity", "method": {"name": "An attempt at harmonic phonons and their coupling to the electrons by linear response in PBEsol, with spin–orbit coupling, and then at the Boltzmann equation, whose result our own script scales to the converged plasma energy", "program": "dft"}, "notes": ["The second relaxation has no spin–orbit coupling.", "It's in PBEsol since we don't run r²SCAN's linear response with spin–orbit coupling."], "caution": "Some of these results are doubtful; see the notes after them.", "structure": {"origin_choice": 2, "cell": {"a": 4.445, "c": 9.798}, "sites": [["Ba", "2c", 0.25, 0.25, 0.351], ["Zn", "2a", 0.75, 0.25, 0], ["Sb", "2c", 0.25, 0.25, 0.8349], ["F", "2b", 0.75, 0.25, 0.5]], "relaxed_in": "r²SCAN", "starting_structure": "a measured one from the Crystallography Open Database"}, "values": {"resistivity_300K_microohm_cm": null}, "ground_state": {"method": "r²SCAN", "program": "dft", "energy_above_hull_meV_per_atom": 0, "magnetic_order": "none"}, "notes_on_the_results": {"notes": ["No value is given. It is a semimetal or a poor metal, with a plasma energy of 1.1 eV in PBEsol, whose few carriers depend too much on the functional and the mesh.", "Along one direction its plasma energy is only 0.074 eV, so it hardly conducts that way, and the Boltzmann equation is unsure there. The run's numbers follow all the same. They may be far off.", "The DFT code relaxed the crystal again in PBEsol, where its volume is 3.9% smaller. Linear response gave its harmonic phonons and their coupling to the electrons, with spin–orbit coupling, on a mesh that stands for a supercell 12 Å wide. The electrons' smearing of 0.4 eV, with which the phonons were calculated, can hide a weak charge-density wave. For the sums over the Fermi surface, the phonons and their coupling were interpolated onto a much denser mesh.", "By the Boltzmann equation, phonons give a perfect crystal 416 μΩ cm at 300 K, as the inverse of its mean conductivity. It is 278 in the plane of a and b, and 109053 along c.", "Carriers, in PBEsol: a plasma energy of 1.14 eV, 0.07 states per eV per atom at the Fermi level, and a root mean square speed of 0.40 × 10⁶ m/s. The plasma energy is a root mean square over directions. It is 1.39 in the plane of a and b, and 0.0741 along c.", "Scattering: λ = 0.48, and λ_tr = 0.77 with each collision counted by how much it turns the current. Half of λ_tr comes from phonons under 3.5 meV. Phonons this soft may be real, or too soft. In our test, r²SCAN gave Cd such phonons, and two to three times its measured resistivity. The lifetime, by Drude's formula, is 9.07 fs.", "In μΩ cm, the resistivity is 1207 λ_tr over the square of the plasma energy in eV, times 0.99 for how fully 300 K excites the phonons, and times 0.58 for the rest: the current favours the states that scatter least, and the bands change within kT of the Fermi level. With only the temperature and the phonons' excitation changed, as in Ziman's formula, it rises by 0.338% per K at 300 K, and falls to 98.4 μΩ cm at 77 K, where that formula errs high. Half of the resistivity at 77 K comes from phonons under 3.2 meV.", "The mean free path, weighted by the current, is 3.91 nm. A square wire 8 nm wide along a, the best of three directions at right angles, would have 388 μΩ cm, if its walls scatter every electron diffusely. Wires in other directions may differ: in our two tests on cubic metals, they gave up to 7% more in NiAl, and about twice as much in ReO₃.", "By Drude's formula, the resistivity is scaled from the plasma energy on the Fermi surface's mesh to the converged one. The mean free path isn't scaled, and its change with the mesh isn't given. With an eighth of the points on the mesh for the Fermi surface, the resistivity comes out 1% lower, and the wire's differs by 3%. The density of states on the mesh for the Fermi surface is 8% above the converged one, so λ is probably about as much too high. The figure that is given for the states at the Fermi level is the converged one, and not the mesh's. The phonons' own mesh wasn't refined. At q = (0, 0, 0.5), q = (0.5, 0, 0.5) and q = (0.5, 0.5, 0.5) in the reciprocal axes of the cell that is given, where a distortion would double the primitive cell, the phonons are merely interpolated, so an instability there could be missed.", "The remaining notes are on the crystal's structure and ground state.", "The ground state's bands, in r²SCAN, touch or overlap only slightly, and that functional can close a real gap."], "on_the_method": {"known_error": "In our tests on 16 heavy metals it gave 0.6 to 1.3 times the measured resistivities, and typically 0.85 times. Those runs had passed the checks that this one failed."}}, "run_times": {"this_property": ["PBEsol single point, 2 runs (8 atoms): 8 s (75 k-points) and 12 s (486 k-points) on 4 vCPUs (Intel Xeon).", "PBEsol relaxation (8 atoms, 196 k-points, 6 steps): 14 s on 4 vCPUs (Intel Xeon).", "PBEsol+SOC DFPT electron–phonon coupling with its ground state, Boltzmann resistivity and Eliashberg equations (8 atoms, 216 k-points, 8-point q-mesh, 4,096-point fine k- and q-mesh): 1.9 h on 60 vCPUs (Intel Xeon).", "Together these used 115 vCPU-hours."]}}